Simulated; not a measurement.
{"formula": "CsGdZnTeSe2", "space_group": "Cmcm", "property": "refractive index and optical absorption", "method": {"name": "r²SCAN+rVV10 by independent particles, moved to HSE06's gap, without excitons, local fields, phonons or spin–orbit coupling", "program": "dft", "known_error": "We have no test on magnets, and in our tests on 54 other crystals with direct gaps over 1.2 eV, it missed the refractive index measured below the gap by 3% on average."}, "notes": ["In a magnet one shift for all transitions is crude, and those within an ion's own shell, which colour many such crystals, are missing. If p, d or f levels of Te form a band edge, spin–orbit coupling mixes them, which can brighten a weak or forbidden transition, though not one that parity forbids, and can shrink the spread between polarisations. r²SCAN+rVV10 misplaces the f levels of Gd, so the transitions from or to them are unreliable.", "The onsets share the error of HSE06's gap. In our tests on 150 semiconductors to which it gave 1 to 4 eV, HSE06 missed the measured gap by 0.3 eV on average, and was up to about 1 eV too narrow in ionic ones.", "The remaining notes are on the crystal's structure and ground state.", "The gap in r²SCAN+rVV10 is typically 20 to 30% too narrow, by our tests.", "With spin–orbit coupling a gap in r²SCAN+rVV10 is usually too narrow, so it needn't be nearer the real one than the gap without.", "r²SCAN+rVV10 can choose the wrong magnetic order, or give one to a crystal that really has none."], "caution": "Some of these results are doubtful; see the notes after them.", "values": {"refractive_index_at_long_wavelengths": 2.33, "electronic_permittivity": 5.45, "refractive_index_at_589_nm": 2.49, "refractive_index_at_589_nm_by_polarisation": {"along a": 2.55, "along b": 2.36, "along c": 2.56}, "birefringence_at_long_wavelengths": 0.138, "birefringence_at_589_nm": 0.197, "abbe_number": 10, "onset_of_direct_absorption_at_1_per_μm_eV": 3.04, "onset_above_band_gap_eV": 0.3, "onset_of_direct_absorption_at_10_per_μm_eV": 3.46, "direct_absorption_at_589_nm_per_μm": 0, "efficiency_of_an_ideal_solar_cell_0.5_μm_thick_by_direct_absorption_percent": 4.0}, "structure": {"cell": {"a": 4.238, "b": 16.511, "c": 11.43}, "sites": [["Cs", "4c", 0, 0.238, 0.25], ["Gd", "4a", 0, 0, 0], ["Zn", "4c", 0, 0.5303, 0.25], ["Te", "4c", 0, 0.9279, 0.25], ["Se", "8f", 0, 0.3905, 0.5697]], "relaxed_in": "r²SCAN+rVV10", "starting_structure": "a calculated one from the Open Quantum Materials Database"}, "ground_state": {"method": "r²SCAN+rVV10", "program": "dft", "energy_above_hull_meV_per_atom": 18, "magnetic_order": "antiferromagnetic"}, "notes_on_the_results": {"notes": ["Every transition is moved up by 0.49 eV, which makes the least direct gap 2.83 eV, as in HSE06. The band gap in HSE06 is 2.74 eV, and without phonons nothing is absorbed between the two.", "The transition across r²SCAN+rVV10's least direct gap is forbidden or nearly so: its Kane energy 2|p|²/m is under 0.01 eV. The first transition at that point whose mean Kane energy is 1 eV or more lies 0.51 eV higher.", "Some polarisation reaches 1 per μm at 2.99 eV, and at 3.32 eV all of them do, a spread of 0.33 eV. By axis, it is first reached at 2.99 eV along a, 3.32 eV along b and 3.04 eV along c.", "Up to 10 eV, the mean ε₂, smoothed by 0.1 eV, has peaks of 8.2 at 4.4 eV, 7.2 at 5.0 eV and 7.4 at 7.1 eV.", "Sunlight (AM1.5G) offers 3.6 mA/cm² above the band gap of 2.74 eV, of which a film 500 nm thick on a mirror, with no reflection at its front, absorbs 1.8 by direct transitions. With only the radiative loss of a perfect absorber with that gap, a film's efficiency would be 4.0%.", "Spin–orbit coupling, which is left out, narrows the band gap by an estimated 0.27 eV, and may move the onsets by as much. The Abbe number would be lower, with the edge so near to blue light.", "The remaining notes are on the crystal's structure and ground state.", "The ground state's band edges weren't searched for again with spin–orbit coupling, so its gap with that may be too wide."]}, "run_times": {"this_property": ["HSE06 single point with band energies (24 atoms, 8 k-points, bands at 4 k-points, spin-polarised): 47 s on 32 vCPUs (AMD EPYC).", "PBEsol+U single point (24 atoms, 4 k-points, spin-polarised): 25 s on 4 vCPUs (Intel Xeon).", "HSE06 single point (24 atoms, 8 k-points, spin-polarised): 45 s on 32 vCPUs (Intel Xeon).", "r²SCAN+rVV10 single point with independent-particle optics (24 atoms, 72 k-points, 359 bands, k·p interpolation between the k-points, spin-polarised): 3.1 min on 16 vCPUs (AMD EPYC).", "r²SCAN+rVV10 single point with independent-particle optics (24 atoms, 72 k-points, 1 k-point for the optics, 96 empty bands, spin-polarised): 3.5 min on 16 vCPUs (Intel Xeon).", "Together these used 2.6 vCPU-hours."]}}